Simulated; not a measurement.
{"formula": "Sc2CuGe2", "space_group": "P4/mbm", "property": "Bader charges", "method": {"name": "r²SCAN, with Bader's analysis of the density", "program": "our DFT code", "known_error": "In our tests on over 100 crystals, our DFT code's and VASP's mean charges of an element differed by 0.01 e in the median, and by about 0.3 e at most, in perchlorates, where our DFT code's match a calculation with all the electrons."}, "notes": ["A Bader charge is not an oxidation state: in a salt it's usually smaller, and in an alloy it also counts how the atoms share the space.", "Our own script averages the atoms' charges, and gives any maximum of the density on a bond between two like atoms of a non-metal or metalloid to those atoms.", "Electrons between the atoms, as in an electride, count as an atom's unless the density has a maximum there."], "values": {"mean_charges_e": {"Sc": 1.5, "Cu": -0.49, "Ge": -1.25}, "mean_basin_volumes_Å3": {"Sc": 11.7, "Cu": 18.5, "Ge": 22.7}}, "structure": {"cell": {"a": 6.543, "c": 4.086}, "sites": [["Sc", "4g", 0.1722, 0.6722, 0], ["Cu", "2b", 0, 0, 0.5], ["Ge", "4h", 0.3649, 0.8649, 0.5]], "relaxed_in": "r²SCAN", "starting_structure": "a calculated one from the Alexandria database"}, "ground_state": {"method": "r²SCAN", "program": "our DFT code", "energy_above_hull_meV_per_atom": 93, "magnetic_order": "none"}, "run_times": {"this_property": ["Our DFT code, r²SCAN single point with Bader charges (10 atoms, 504 k-points): 51 s on 4 vCPUs (Intel Xeon)."]}}